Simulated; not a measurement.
{"formula": "Ca8SnBi5", "space_group": "I-4", "property": "Bader charges", "method": {"name": "r²SCAN+rVV10, with Bader's analysis of the density", "program": "our DFT code", "known_error": "In our tests on over 100 crystals, our DFT code's and VASP's mean charges of an element differed by 0.01 e in the median, and by about 0.3 e at most, in perchlorates, where our DFT code's match a calculation with all the electrons."}, "notes": ["Sites are numbered by element in the order of the structure's list, and are given only where an element's atoms differ by 0.05 e or more.", "A Bader charge is not an oxidation state: in a salt it's usually smaller, and in an alloy it also counts how the atoms share the space.", "Our own script averages the atoms' charges, and gives any maximum of the density on a bond between two like atoms of a non-metal or metalloid to those atoms.", "Electrons between the atoms, as in an electride, count as an atom's unless the density has a maximum there.", "The values leave out spin–orbit coupling.", "The remaining notes are on the crystal's structure and ground state.", "r²SCAN+rVV10 can give a metal moments that are too large, or that the real one lacks, and can choose the wrong order."], "caution": "The crystal's structure or ground state is in some doubt; see the notes after the results.", "values": {"mean_charges_e": {"Ca": 1.36, "Sn": -1.48, "Bi": -1.89}, "charges_of_unlike_sites_e": {"Bi1": -1.94, "Bi2": -1.87}, "mean_basin_volumes_Å3": {"Ca": 15.9, "Sn": 51.6, "Bi": 52.8}}, "structure": {"cell": {"a": 9.632, "c": 9.54}, "sites": [["Ca", "8g", 0.0746, 0.181, 0.3086], ["Ca", "8g", 0.0752, 0.3315, 0.9518], ["Sn", "2a", 0, 0, 0], ["Bi", "2c", 0, 0.5, 0.25], ["Bi", "8g", 0.1318, 0.2517, 0.6315]], "relaxed_in": "r²SCAN+rVV10", "starting_structure": "a calculated one from the Alexandria database"}, "ground_state": {"method": "r²SCAN+rVV10", "program": "our DFT code", "energy_above_hull_meV_per_atom": 45, "magnetic_order": "antiferromagnetic"}, "notes_on_the_results": {"notes": ["The remaining notes are on the crystal's structure and ground state.", "The ground state's bands, in r²SCAN+rVV10, touch or overlap only slightly, and that functional can close a real gap.", "Spin–orbit coupling takes the ground state's density of states at the Fermi level from 0.12 to 0.49 per eV per atom.", "Spin–orbit coupling takes the ground state's largest spin moment from 0.53 to 0.30 μB."]}, "run_times": {"this_property": ["Our DFT code, r²SCAN+rVV10 single point with Bader charges (28 atoms, 54 k-points, spin-polarised): 97 s on 16 vCPUs (AMD EPYC)."]}}